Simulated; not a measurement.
{"formula": "TiFeNiSn", "space_group": "F-43m", "property": "band gap", "method": {"name": "HSE06, without phonons or spin–orbit coupling", "program": "dft", "known_error": "In our tests HSE06 closed several narrow gaps, of up to 0.3 eV, and an optical one of 0.75 eV. A zero can also be false where the real crystal has a lower symmetry."}, "notes": ["The remaining notes are on the crystal's structure and ground state.", "r²SCAN puts the magnetic metals Cr, Fe and Co too low in energy beside many of their compounds, so one that has been made can seem unstable, most of all where that element is among its competing phases.", "r²SCAN can give a metal moments that are too large, or that the real one lacks, and can choose the wrong order."], "caution": "The crystal's structure or ground state is in some doubt; see the notes after the results.", "values": {"band_gap_eV": 0.0}, "structure": {"cell": {"a": 6.104}, "sites": [["Ti", "4a", 0, 0, 0], ["Fe", "4c", 0.25, 0.25, 0.25], ["Ni", "4d", 0.75, 0.75, 0.75], ["Sn", "4b", 0.5, 0.5, 0.5]], "relaxed_in": "r²SCAN", "starting_structure": "a calculated one from the Open Quantum Materials Database"}, "ground_state": {"method": "r²SCAN", "program": "dft", "energy_above_hull_meV_per_atom": 150, "band_gap_eV": 0.0, "band_gap_with_spin_orbit_eV": 0.0, "magnetic_order": "antiferromagnetic"}, "notes_on_the_results": {"notes": ["The remaining notes are on the crystal's structure and ground state.", "In its magnetic order, a distortion strains the crystal by up to 0.3%, which is averaged out in the structure that is given."]}, "run_times": {"this_property": ["HSE06 single point with band energies (8 atoms, 245 k-points, bands at 7 k-points, spin-polarised): 5.6 min on 16 vCPUs (Intel Xeon).", "HSE06 single point (8 atoms, 245 k-points, spin-polarised): 39 s on 16 vCPUs (AMD EPYC).", "Together these used 1.7 vCPU-hours."]}}